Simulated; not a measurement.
{"defect": "interstitial O", "place": "1.5 Å into the amorphous Al₂O₃ from interface 1, amorphous HfO₂ under amorphous Al₂O₃", "stack": "amorphous HfO₂ on amorphous Al₂O₃", "series": ["interstitial O in a stack of amorphous HfO₂ on amorphous Al₂O₃, by its depth at interface 1, amorphous HfO₂ under amorphous Al₂O₃", "interstitial O beside site 221 in a stack of amorphous HfO₂ on amorphous Al₂O₃, and in stacks made from the same glass, by the share of Zr among Hf and Zr"], "model": "The clean cell has 250 atoms and is 11.0 × 11.0 Å in the plane. It repeats 12 Å of amorphous HfO₂ and 11 Å of amorphous Al₂O₃, with no vacuum. The periodic stack has 12 Å of amorphous HfO₂ and 11 Å of amorphous Al₂O₃, with two abrupt interfaces and no hydrogen. Both glasses were melted and quenched together, with walls to keep their cations from mixing, on the learned potential NEP89, and then annealed on the learned potential PET-MAD, while a restraint kept the layers from polarising along the normal. This one was chosen from 8 that r²SCAN relaxed, by their energies, gaps, built-in fields and odd coordinations. r²SCAN aged it by keeping whichever of 210 local disturbances lowered it, and relaxed its atoms and its period at a fixed area. It is one model of many possible local structures.", "method": "Plane-wave PAW DFT in our DFT code, with waves that fade out about a cutoff of 510 eV and end at 561, the one k-point (¼, ¼, ¼) and 0.01 eV of Gaussian smearing. The meta-GGA r²SCAN and the screened hybrid HSE06 each relaxed all the atoms, at a fixed lattice. The learned potential PET-MAD, which knows no charge, relaxed 76 starts near this site and proposed 32 forms. Rough neutral single points, and then the relaxed states' orbitals, suggested which charges could be stable with the Fermi level between about -0.2 and 5.6 eV on HSE06's scale below. No charge past ±4 was tried, nor past ±2 in a cell that differs from the clean one only by an O atom or an added H. r²SCAN relaxed the likeliest forms, and some that were built by rule, with the charge +2, +1, 0, −1 or −2. In each charge that it held, it also relaxed any new form among the lowest two that another learned potential found from those forms and 32 or more distortions. That search had two rounds, whose starts and forms are counted together, repeats included. The second had more and other distortions, and handed up to twice as many forms to r²SCAN. HSE06 relaxed the lowest of them and further starts, with the charge +2, +1, 0, −1 or −2. Each charge's lowest state was then solved again, in every functional, with a free spin and a search for lower electronic states. A charge counts only if it stays at the defect. Its periodic images are removed by this study's own solution of Komsa and Pasquarello's model, with a Gaussian charge and a fitted dipole between layers of calculated permittivity, lined up at the far atoms. As a check, HSE06 relaxed each state again in a cell of twice the area, without that search. A layer's band edges are calculated apart, in the same functional on a k-mesh, and lined up by the potential at its inner atoms. They are the bulk material's, and lack a thin layer's confinement, though a monolayer's are those of the lone sheet. A crystal's have r²SCAN's shift from spin–orbit coupling, which nothing else has, and a glass's lie in the tails of its bands. No energy has vibrations or temperature.", "known_errors": "Against 10 measured levels of dangling bonds at Si and SiC under SiO₂, HSE06 was 0.58 eV off on average (28% of the gap). That failed our check, as it did no better between like cases than predicting no change. On Si its +1/0 levels were on average 0.31 eV too low (28%), and its 0/−1 levels 0.13 eV too high (12%). On SiC those of a C adatom over a second-layer C, which may not be the measured centre, were 2.01 eV too high (62%). Against 46 measured levels of main-group defects in bulk crystals, placed in the middle of such stacks' channels, HSE06 gave a value for 43, and was 0.13 eV off on average (7% of the gap). That missed our marks, but beat predicting no change between like cases. Against 24 measured levels of transition metals placed likewise, HSE06 was 0.18 eV off on average (13% of the gap). That passed our check. Against 9 measured levels in insulators, which are less surely assigned, HSE06 gave a value for 7, and was 0.54 eV off on average (8% of the insulator's calculated gap), mostly too low. That missed our marks, but beat predicting no change between like cases. Against 36 measured valence offsets at insulators, HSE06 was 0.73 eV off on average (36% of their size), mostly too low. That missed our marks, but beat predicting no change between like cases. HSE06's isotropic hyperfine couplings were a median of 22% from 9 measured ones. That missed our marks, but beat predicting no change between like cases. This stack's HSE06 barrier for electrons from amorphous HfO₂ into amorphous Al₂O₃, as a mean over its interfaces, is 0.35 eV (126%) under the difference of their measured barriers on Si, and has the opposite sign, so which side's band edge is the higher is probably wrong here. A 4×4 k-mesh moved r²SCAN's formation energies of seven defects by up to 0.03 eV (about 1%) in a stack on Si that is 12 Å wide, and a Si vacancy's by 0.18 eV (about 5%) in one of 11 Å. The search for forms had one round unless the method says two, and it can miss a lower one, above all in a glass. After one round, a harder search put some charge over 0.1 eV lower in r²SCAN in 18 of 70 random defects, by 0.55 eV on average (19% of those formation energies) and up to 1.3. After two, a third round did so in 8 of 50 others, by 0.47 eV on average (23% of those formation energies) and up to 1.0. A state with fewer than two unpaired electrons had our DFT code's light search for lower electronic states, and its standard one lowered none of 180 such states. In 139 defects, VASP's r²SCAN levels on the same structures differed by 0.02 eV on average (0.8% of the first layer's HSE06 gap).", "notes": ["A cell of twice the area moves HSE06's energy of charge −2 by +0.29 eV, so the values aren't converged to better than that.", "In HSE06's charge −1 the atoms that have moved or rebonded reach nearly or right across the cell, so that form may need its own periodic images. ", "A level within about 1 eV of an edge of amorphous Al₂O₃ may be that of a carrier which the glass traps by itself, beside the defect.", "In HSE06 the conduction band of amorphous Al₂O₃ reaches into the gap of amorphous HfO₂, to 5.35 eV, so a level or a Fermi level over that lies in that band."], "conventions": "Edges, levels and orbitals count from each functional's own valence edge of amorphous HfO₂, where that layer comes nearest to the defect. A formation energy has the Fermi level there, and exchanges atoms with O₂ molecules. Atoms keep their numbers in the clean stack. The near atoms' places count from the defect's centre, with z across the layers. Each is at its periodic image nearest that, so a bond may cross the cell's edge. An IAO charge is an atom's charge in our DFT code's intrinsic atomic orbitals. A distortion includes any shift of whole layers against each other, which so small a cell can exaggerate.", "band_edges_eV": {"HSE06": {"amorphous HfO₂": {"valence": 0.0, "conduction": 5.55}, "amorphous Al₂O₃": {"valence": -0.09, "conduction": 5.35}}, "HISS": {"amorphous HfO₂": {"valence": 0.0, "conduction": 6.36}, "amorphous Al₂O₃": {"valence": -0.17, "conduction": 6.34}}, "TASK": {"amorphous HfO₂": {"valence": 0.0, "conduction": 5.32}, "amorphous Al₂O₃": {"valence": -0.04, "conduction": 6.08}}, "r²SCAN": {"amorphous HfO₂": {"valence": 0.0, "conduction": 4.44}, "amorphous Al₂O₃": {"valence": -0.04}}}, "lowest held charges as the Fermi level rises through the gap of amorphous HfO₂": {"HSE06": ["+2", "0", "−2"], "HISS": ["+2", "0", "−2"], "TASK": ["0", "−2"], "r²SCAN": ["0", "−2"]}, "charge_transition_levels": [{"charges": "+2/+1", "eV": {"HSE06": 0.1, "HISS": 0.52, "TASK": -1.02}, "against amorphous HfO₂": {"in the gap": ["HSE06", "HISS"], "under the valence edge": ["TASK"]}, "in_HSE06": {"both_charges_can_be_the_lowest": false, "note": "The two charges differ in their bonds, so the distortion and any relaxation energy include that rebonding, which may have a barrier.", "from the edges of amorphous HfO₂, eV": {"over_valence": 0.1, "under_conduction": 5.46}, "from the edges of amorphous Al₂O₃, eV": {"over_valence": 0.19, "under_conduction": 5.25}, "at the fixed atoms of charge +2": {"vertical_level_eV": 5.48, "relaxation_energy_eV": 5.38}, "eV in a cell of twice the area": 0.01}}, {"charges": "+2/0", "eV": {"HSE06": 0.08, "HISS": 0.51, "TASK": -0.85}, "against amorphous HfO₂": {"in the gap": ["HSE06", "HISS"], "under the valence edge": ["TASK"]}, "in_HSE06": {"both_charges_can_be_the_lowest": true, "note": "The two charges differ in their bonds, so the distortion and any relaxation energy include that rebonding, which may have a barrier.", "from the edges of amorphous HfO₂, eV": {"over_valence": 0.08, "under_conduction": 5.47}, "from the edges of amorphous Al₂O₃, eV": {"over_valence": 0.17, "under_conduction": 5.27}, "eV in a cell of twice the area": 0.05}}, {"charges": "+1/0", "eV": {"HSE06": 0.06, "HISS": 0.51, "TASK": -0.69, "r²SCAN": -0.68}, "against amorphous HfO₂": {"in the gap": ["HSE06", "HISS"], "under the valence edge": ["TASK", "r²SCAN"]}, "in_HSE06": {"both_charges_can_be_the_lowest": false, "mass_weighted_distortion_angstrom_root_u": 7.9, "note": "The two charges differ in their bonds, so the distortion and any relaxation energy include that rebonding, which may have a barrier.", "from the edges of amorphous HfO₂, eV": {"over_valence": 0.06, "under_conduction": 5.49}, "from the edges of amorphous Al₂O₃, eV": {"over_valence": 0.16, "under_conduction": 5.28}, "at the fixed atoms of charge +1": {"vertical_level_eV": 3.01, "relaxation_energy_eV": 2.94}, "eV in a cell of twice the area": 0.09}}, {"charges": "0/−1", "eV": {"HSE06": 2.76, "HISS": 3.41, "TASK": 1.72, "r²SCAN": 1.7}, "against amorphous HfO₂": {"in the gap": ["HSE06", "HISS", "TASK", "r²SCAN"]}, "in_HSE06": {"both_charges_can_be_the_lowest": false, "mass_weighted_distortion_angstrom_root_u": 15.6, "note": "The two charges differ in their bonds, so the distortion and any relaxation energy include that rebonding, which may have a barrier.", "from the edges of amorphous HfO₂, eV": {"over_valence": 2.76, "under_conduction": 2.79}, "from the edges of amorphous Al₂O₃, eV": {"over_valence": 2.85, "under_conduction": 2.59}}}, {"charges": "0/−2", "eV": {"HSE06": 2.01, "HISS": 2.52, "TASK": 1.19, "r²SCAN": 1.15}, "against amorphous HfO₂": {"in the gap": ["HSE06", "HISS", "TASK", "r²SCAN"]}, "in_HSE06": {"both_charges_can_be_the_lowest": true, "mass_weighted_distortion_angstrom_root_u": 16.1, "note": "The two charges differ in their bonds, so the distortion and any relaxation energy include that rebonding, which may have a barrier.", "from the edges of amorphous HfO₂, eV": {"over_valence": 2.01, "under_conduction": 3.55}, "from the edges of amorphous Al₂O₃, eV": {"over_valence": 2.1, "under_conduction": 3.34}, "eV in a cell of twice the area": 2.16}}, {"charges": "−1/−2", "eV": {"HSE06": 1.26, "HISS": 1.62, "TASK": 0.65, "r²SCAN": 0.61}, "against amorphous HfO₂": {"in the gap": ["HSE06", "HISS", "TASK", "r²SCAN"]}, "in_HSE06": {"both_charges_can_be_the_lowest": false, "note": "The two charges differ in their bonds, so the distortion and any relaxation energy include that rebonding, which may have a barrier.", "from the edges of amorphous HfO₂, eV": {"over_valence": 1.26, "under_conduction": 4.3}, "from the edges of amorphous Al₂O₃, eV": {"over_valence": 1.35, "under_conduction": 4.09}, "at the fixed atoms of charge −1": {"vertical_level_eV": 3.42, "relaxation_energy_eV": 2.16}}}], "U = E(q+1) + E(q−1) − 2E(q), in eV, by q": {"+1": {"HSE06": -0.03, "HISS": -0.01, "TASK": 0.33}, "0": {"HSE06": 2.7, "HISS": 2.91, "TASK": 2.41, "r²SCAN": 2.38}, "−1": {"HSE06": -1.5, "HISS": -1.79, "TASK": -1.06, "r²SCAN": -1.09}}, "charge_states": [{"charge": "+2", "formation_energy_eV": {"HSE06": 0.17, "HISS": -0.76}, "in_HSE06": {"net_spin_moment_mu_B": 0, "atoms": [{"atom": "O251", "bonds_angstrom": {"O208": 1.379, "O205": 1.438}, "bond_angles_degrees": [107.8], "iao_charge": 0.02}, {"atom": "Al138", "bonds_angstrom": {"O76": 1.743, "O67": 1.767, "O223": 1.851, "O183": 1.95, "O235": 2.058}, "iao_charge": 1.33, "iao_charge_in_the_clean_stack": 1.32}, {"atom": "O205", "bonds_angstrom": {"O251": 1.438, "Al159": 1.835, "Al169": 2.047}, "bond_angles_degrees": [91.1, 122.3, 125.3], "iao_charge": -0.43, "iao_charge_in_the_clean_stack": -0.89}, {"atom": "Al159", "bonds_angstrom": {"O95": 1.727, "O188": 1.74, "O245": 1.772, "O205": 1.835}, "bond_angles_degrees": [97.8, 99.4, 107.3, 108.0, 117.9, 126.8], "iao_charge": 1.32, "iao_charge_in_the_clean_stack": 1.29}, {"atom": "O208", "bonds_angstrom": {"O251": 1.379, "Al156": 1.875, "Al148": 1.928}, "bond_angles_degrees": [103.0, 125.6, 128.5], "iao_charge": -0.4, "iao_charge_in_the_clean_stack": -0.89}], "new_bonds_angstrom": {"Al138–O235": 2.06, "O205–O251": 1.44, "O208–O251": 1.38}, "broken_bonds_angstrom": {"Al138–O205": 3.04, "Al159–O208": 2.88}, "largest_move_of_a_host_atom_angstrom": {"within 5 Å": 0.83, "beyond": 0.43}, "localised_orbitals": [{"eV": 5.07, "spin": "both", "filling": 0.0, "share_on_the_near_atoms": 0.8, "largest_shares": {"O251": 0.32, "O205": 0.31, "O208": 0.09}}], "included_correction_for_periodic_images_eV": 0.33, "near_atoms_angstrom": {"O208": [0.27, -0.56, -0.52], "O251": [0.88, 0.2, 0.46], "O205": [0.24, -0.1, 1.71], "Al156": [-1.41, -0.2, -1.29], "Al159": [-1.06, 1.15, 1.38], "O245": [-1.6, 1.37, -0.3], "Al148": [0.56, -2.41, -0.97], "O107": [-1.42, -2.03, 1.2], "O110": [-0.94, -1.88, -1.91], "Al169": [-0.1, -2.02, 2.34], "O221": [0.94, 2.6, -1.45], "O188": [-0.38, 2.73, 1.66], "O95": [-2.54, 0.53, 2.01], "O44": [-1.51, 0.51, -2.88], "Al123": [0.49, 3.3, 0.14], "O74": [-3.09, -0.67, -1.33], "O116": [2.06, 2.55, 1.08], "O76": [0.09, -1.46, 3.93], "Al138": [0.29, 0.07, 4.75], "O223": [0.88, 1.79, 4.42], "O183": [2.21, -0.12, 4.98], "O67": [-1.29, 0.35, 5.49], "O235": [0.43, -1.05, 6.47]}}, "change of HSE06's formation energy in a cell of twice the area, eV": 0.05}, {"charge": "+1", "formation_energy_eV": {"HSE06": 0.26, "HISS": -0.24, "r²SCAN": 0.86}, "in_HSE06": {"net_spin_moment_mu_B": 1, "atoms": [{"atom": "O251", "bonds_angstrom": {"O208": 1.306, "Al159": 2.215}, "bond_angles_degrees": [99.7], "iao_charge": -0.1}, {"atom": "O208", "bonds_angstrom": {"O251": 1.306, "Al156": 1.919, "Al148": 2.013}, "bond_angles_degrees": [100.3, 121.9, 136.3], "iao_charge": -0.28, "iao_charge_in_the_clean_stack": -0.89}, {"atom": "Al159", "bonds_angstrom": {"O188": 1.769, "O95": 1.784, "O205": 1.788, "O245": 1.859, "O251": 2.215}, "iao_charge": 1.3, "iao_charge_in_the_clean_stack": 1.29}], "new_bonds_angstrom": {"Al159–O251": 2.21, "O208–O251": 1.31}, "broken_bonds_angstrom": {"Al159–O208": 2.75}, "largest_move_of_a_host_atom_angstrom": {"within 5 Å": 0.56, "beyond": 0.19}, "hirshfeld_spins": {"O251": 0.6, "O208": 0.28}, "hyperfine_couplings_MHz": [{"atom": "O251", "isotope": "O-17", "isotropic": -57.0, "principal_values": [-286.4, 56.4, 59.1]}, {"atom": "O208", "isotope": "O-17", "isotropic": -32.2, "principal_values": [-140.8, 20.6, 23.7]}, {"atom": "O205", "isotope": "O-17", "isotropic": -20.9, "principal_values": [-39.8, -11.5, -11.5]}, {"atom": "O107", "isotope": "O-17", "isotropic": -3.4, "principal_values": [-7.7, -1.3, -1.2]}], "localised_orbitals": [{"eV": 2.16, "spin": "down", "filling": 0.0, "share_on_the_near_atoms": 0.96, "largest_shares": {"O251": 0.57, "O208": 0.27}}], "included_correction_for_periodic_images_eV": 0.12, "near_atoms_angstrom": {"O208": [0.31, -0.47, -0.5], "O251": [0.87, 0.4, 0.3], "Al156": [-1.42, -0.18, -1.27], "Al159": [-0.91, 1.05, 1.44], "O245": [-1.55, 1.35, -0.28], "O205": [0.02, -0.04, 2.51], "Al148": [0.59, -2.41, -0.96], "O107": [-1.35, -1.95, 1.24], "O110": [-0.92, -1.87, -1.85], "O221": [0.94, 2.63, -1.46], "Al169": [-0.11, -1.9, 2.53], "O188": [-0.37, 2.73, 1.65], "O95": [-2.57, 0.6, 1.93], "O44": [-1.51, 0.5, -2.89], "Al123": [0.48, 3.31, 0.15], "O74": [-3.1, -0.65, -1.35], "O116": [2.07, 2.56, 1.05]}}, "change of HSE06's formation energy in a cell of twice the area, eV": -0.03}, {"charge": "0", "formation_energy_eV": {"HSE06": 0.32, "HISS": 0.26, "r²SCAN": 0.18}, "in_HSE06": {"net_spin_moment_mu_B": 0, "atoms": [{"atom": "O251", "bonds_angstrom": {"O208": 1.423, "Al156": 1.843, "Al159": 1.9}, "bond_angles_degrees": [97.9, 120.4, 122.3], "iao_charge": -0.43}, {"atom": "Al156", "bonds_angstrom": {"O74": 1.764, "O44": 1.774, "O251": 1.843, "O110": 1.848, "O245": 1.862}, "iao_charge": 1.19, "iao_charge_in_the_clean_stack": 1.19}, {"atom": "O208", "bonds_angstrom": {"O251": 1.423, "Al148": 1.824, "Al169": 2.198}, "bond_angles_degrees": [105.1, 111.3, 112.2], "iao_charge": -0.43, "iao_charge_in_the_clean_stack": -0.89}, {"atom": "Al159", "bonds_angstrom": {"O205": 1.782, "O95": 1.796, "O188": 1.797, "O245": 1.898, "O251": 1.9}, "iao_charge": 1.29, "iao_charge_in_the_clean_stack": 1.29}], "new_bonds_angstrom": {"O115–Al126": 2.14, "Al156–O251": 1.84, "Al159–O251": 1.9, "Al169–O208": 2.2, "O208–O251": 1.42}, "broken_bonds_angstrom": {"Al156–O208": 2.87, "Al159–O208": 2.89}, "largest_move_of_a_host_atom_angstrom": {"within 5 Å": 1.22, "beyond": 0.25}, "included_correction_for_periodic_images_eV": 0.0, "near_atoms_angstrom": {"O251": [0.0, 0.0, 0.0], "O208": [0.8, -1.12, 0.35], "Al156": [-1.39, -0.12, -1.2], "Al159": [-0.9, 0.99, 1.35], "O245": [-1.71, 1.48, -0.3], "O205": [0.08, 0.09, 2.53], "O110": [-0.85, -1.79, -1.77], "Al148": [0.66, -2.45, -0.9], "O107": [-1.42, -2.02, 1.36], "Al169": [0.07, -1.76, 2.32], "O221": [0.9, 2.64, -1.47], "O188": [-0.4, 2.69, 1.64], "O95": [-2.54, 0.55, 1.94], "O44": [-1.49, 0.53, -2.85], "Al123": [0.44, 3.28, 0.15], "O116": [2.04, 2.45, 1.03], "O74": [-3.08, -0.61, -1.33]}}, "change of HSE06's formation energy in a cell of twice the area, eV": -0.01, "higher_forms_without_the_electronic_search": {"r²SCAN": [{"eV_higher": 0.49, "net_spin_moment_mu_B": 0, "new_bonds_angstrom": {"Hf12–O110": 2.24, "Hf22–O83": 2.05, "Hf22–O94": 2.5, "Hf27–O208": 2.15, "Hf39–O208": 2.23, "O110–O117": 1.48, "Al148–O251": 1.94, "Al156–O251": 1.8, "Al159–O251": 1.93}, "broken_bonds_angstrom": {"Hf2–O50": 2.88, "Hf17–O81": 2.88, "Hf27–O192": 2.97, "Hf39–O83": 2.96, "Hf39–O110": 4.36, "O110–Al156": 4.11, "Al159–O208": 4.13}}, {"eV_higher": 0.64, "net_spin_moment_mu_B": 0, "new_bonds_angstrom": {"Hf8–O90": 2.3, "Hf22–O251": 2.25, "O82–O251": 1.53, "Al131–O251": 1.84}}, {"eV_higher": 0.96, "net_spin_moment_mu_B": 0, "new_bonds_angstrom": {"Hf2–O251": 2.27, "Hf15–O251": 2.19, "O221–O251": 1.48}}, {"eV_higher": 1.11, "net_spin_moment_mu_B": 0, "new_bonds_angstrom": {"Hf8–O90": 2.29, "Hf8–O179": 2.68, "Hf12–O117": 2.43, "Hf22–O103": 2.35, "Al148–O251": 2.17, "Al156–O251": 2.0, "O208–O251": 1.54}, "broken_bonds_angstrom": {"Hf2–O50": 3.02, "Hf8–O82": 2.89}}, {"eV_higher": 1.16, "net_spin_moment_mu_B": 0, "new_bonds_angstrom": {"Al159–O251": 1.91, "O208–O251": 1.48}, "broken_bonds_angstrom": {"Al159–O208": 2.44}}]}}, {"charge": "−1", "formation_energy_eV": {"HSE06": 3.08, "HISS": 3.68, "r²SCAN": 1.88}, "in_HSE06": {"net_spin_moment_mu_B": 1, "atoms": [{"atom": "O251", "bonds_angstrom": {"Al148": 1.818, "Al168": 1.845, "Hf22": 2.246}, "bond_angles_degrees": [93.9, 100.5, 135.3], "iao_charge": -0.72}, {"atom": "O196", "bonds_angstrom": {"Al172": 1.818, "Al168": 1.836}, "bond_angles_degrees": [125.9], "iao_charge": -0.65, "iao_charge_in_the_clean_stack": -0.9}, {"atom": "Hf2", "bonds_angstrom": {"O48": 1.986, "O226": 2.008, "O247": 2.025, "O210": 2.083, "O221": 2.111}, "iao_charge": 1.6, "iao_charge_in_the_clean_stack": 1.58}, {"atom": "O50", "bonds_angstrom": {"Hf15": 2.078, "Hf17": 2.095, "Hf40": 2.203}, "bond_angles_degrees": [96.2, 121.8, 141.8], "iao_charge": -0.8, "iao_charge_in_the_clean_stack": -0.83}, {"atom": "Hf17", "bonds_angstrom": {"O210": 2.057, "O85": 2.083, "O197": 2.093, "O50": 2.095, "O201": 2.098, "O93": 2.28}, "iao_charge": 1.63, "iao_charge_in_the_clean_stack": 1.66}, {"atom": "O81", "bonds_angstrom": {"Al172": 1.809, "Al148": 1.815, "Al127": 1.885}, "bond_angles_degrees": [113.8, 113.9, 125.6], "iao_charge": -0.91, "iao_charge_in_the_clean_stack": -0.88}, {"atom": "Hf27", "bonds_angstrom": {"O215": 2.022, "O53": 2.081, "O103": 2.112, "O117": 2.153, "O110": 2.174, "O93": 2.286, "O192": 2.366}, "iao_charge": 1.57, "iao_charge_in_the_clean_stack": 1.6}, {"atom": "O44", "bonds_angstrom": {"Al156": 1.771, "Hf15": 1.996, "Hf13": 2.166}, "bond_angles_degrees": [95.0, 115.8, 137.4], "iao_charge": -0.8, "iao_charge_in_the_clean_stack": -0.81}], "new_bonds_angstrom": {"Hf12–O117": 2.54, "Hf22–O251": 2.25, "O74–Al132": 2.25, "O115–Al126": 2.11, "Al148–O251": 1.82, "Al168–O251": 1.84}, "broken_bonds_angstrom": {"Hf2–O50": 2.96, "Hf17–O81": 3.31, "Hf27–O44": 3.12, "Hf39–O83": 3.06, "Al148–O196": 2.74}, "largest_move_of_a_host_atom_angstrom": {"within 5 Å": 1.01, "beyond": 0.47}, "hirshfeld_spins": {"O196": 0.54, "O251": 0.37}, "hyperfine_couplings_MHz": [{"atom": "O196", "isotope": "O-17", "isotropic": -58.1, "principal_values": [-249.3, 36.7, 38.3]}, {"atom": "O251", "isotope": "O-17", "isotropic": -34.2, "principal_values": [-167.5, 32.0, 33.0]}, {"atom": "Al172", "isotope": "Al-27", "isotropic": -17.1, "principal_values": [-18.6, -18.0, -14.8]}, {"atom": "O96", "isotope": "O-17", "isotropic": -5.5, "principal_values": [-17.3, 0.4, 0.4]}], "localised_orbitals": [{"eV": 2.75, "spin": "down", "filling": 0.0, "share_on_the_near_atoms": 0.91, "largest_shares": {"O196": 0.5, "O251": 0.35}}], "included_correction_for_periodic_images_eV": 0.04, "near_atoms_angstrom": {"O208": [-0.36, -0.35, -0.09], "Al159": [-0.81, 0.83, 1.24], "Al156": [-1.71, -0.11, -1.21], "Al148": [0.47, -1.89, -0.88], "O251": [2.08, -1.16, -0.47], "O245": [-2.03, 1.42, -0.24], "O205": [0.28, 0.01], "O110": [-1.02, -1.73, -1.97], "O188": [-0.34, 2.57, 1.58], "O107": [-1.35, -2.11, 1.72], "Al169": [0.11, -1.83, 2.56], "O221": [0.84, 2.68, -1.5], "O95": [-2.35, 0.47, 2.11], "O44": [-1.71, 0.65, -2.81], "Al123": [0.46, 3.35, 0.15], "O116": [2.1, 2.54, 0.99], "O81": [0.08, -3.44, -0.03], "O117": [1.32, -2.35, -2.48], "Hf15": [-0.17, 1.86, -3.2], "O103": [0.82, 0.07, -3.65], "O74": [-3.35, -0.8, -1.56], "Al168": [3.53, -1.68, 0.56], "Al127": [-1.71, -3.56, 0.56], "O196": [2.73, -3.2, -0.1], "Hf22": [3.17, -1.45, -2.42], "O201": [-1.19, 4.07, -0.63], "Hf27": [-0.14, -1.79, -3.96], "Al172": [1.5, -4.22, 0.77], "O197": [-1.98, -4.27, -1.21], "Hf13": [-3.87, 0.71, -2.99], "Hf2": [2.33, 3.73, -2.57], "O247": [3.85, 3.11, -1.38], "O226": [1.79, 2.54, -4.1], "O192": [-2.4, -2.48, -4.11], "O50": [-0.4, 3.86, -3.71], "O93": [-0.3, -4.06, -3.79], "O215": [-0.74, -0.9, -5.68], "Hf17": [-0.87, 5.32, -2.29], "O53": [1.43, -2.64, -5.03], "O210": [1.19, 5.45, -2.33], "Hf40": [0.14, 3.63, -5.84], "O85": [-2.5, -5.49, -3.56], "O48": [3.43, 5.17, -3.37]}}, "higher_forms_without_the_electronic_search": {"r²SCAN": [{"eV_higher": 0.05, "net_spin_moment_mu_B": 1, "new_bonds_angstrom": {"Hf22–O251": 2.25, "O115–Al126": 2.19, "Al131–O251": 2.05, "Al168–O251": 1.95}}, {"eV_higher": 0.14, "net_spin_moment_mu_B": 1, "new_bonds_angstrom": {"Hf12–O117": 2.21, "Hf22–O103": 2.66, "Hf22–O251": 2.28, "Hf33–O53": 2.61, "O115–Al126": 2.13, "Al148–O251": 1.83, "Al168–O251": 1.91}, "broken_bonds_angstrom": {"Hf2–O50": 2.88, "Al148–O208": 3.08}}]}}, {"charge": "−2", "in_HSE06": {"net_spin_moment_mu_B": 0, "atoms": [{"atom": "O251", "bonds_angstrom": {"Al148": 1.791, "Al168": 1.834, "Hf22": 2.137}, "bond_angles_degrees": [95.2, 102.7, 125.1], "iao_charge": -0.88}, {"atom": "Hf2", "bonds_angstrom": {"O48": 1.983, "O226": 2.012, "O247": 2.02, "O210": 2.083, "O221": 2.111}, "iao_charge": 1.6, "iao_charge_in_the_clean_stack": 1.58}, {"atom": "O50", "bonds_angstrom": {"Hf15": 2.075, "Hf17": 2.114, "Hf40": 2.181}, "bond_angles_degrees": [97.0, 121.8, 141.1], "iao_charge": -0.8, "iao_charge_in_the_clean_stack": -0.83}, {"atom": "Hf17", "bonds_angstrom": {"O210": 2.052, "O197": 2.065, "O201": 2.076, "O85": 2.081, "O50": 2.114, "O93": 2.29}, "iao_charge": 1.62, "iao_charge_in_the_clean_stack": 1.66}, {"atom": "O81", "bonds_angstrom": {"Al172": 1.803, "Al148": 1.803, "Al127": 1.889}, "bond_angles_degrees": [116.5, 117.2, 121.0], "iao_charge": -0.91, "iao_charge_in_the_clean_stack": -0.88}, {"atom": "Hf27", "bonds_angstrom": {"O215": 2.028, "O53": 2.084, "O103": 2.115, "O110": 2.138, "O117": 2.169, "O93": 2.275, "O192": 2.37}, "iao_charge": 1.57, "iao_charge_in_the_clean_stack": 1.6}, {"atom": "O44", "bonds_angstrom": {"Al156": 1.778, "Hf15": 1.984, "Hf13": 2.184}, "bond_angles_degrees": [94.7, 115.6, 138.6], "iao_charge": -0.8, "iao_charge_in_the_clean_stack": -0.81}, {"atom": "Hf39", "bonds_angstrom": {"O197": 1.999, "O94": 2.008, "O74": 2.042, "O192": 2.065, "O110": 2.173, "O178": 2.318}, "iao_charge": 1.58, "iao_charge_in_the_clean_stack": 1.58}], "new_bonds_angstrom": {"Hf12–O117": 2.38, "Hf22–O251": 2.14, "O115–Al126": 2.04, "Al148–O251": 1.79, "Al162–O196": 1.92, "Al168–O251": 1.83}, "broken_bonds_angstrom": {"Hf2–O50": 2.96, "Hf17–O81": 3.37, "Hf27–O44": 3.13, "Hf39–O83": 3.02, "Al130–O243": 2.81, "Al148–O196": 3.04}, "largest_move_of_a_host_atom_angstrom": {"within 5 Å": 1.28, "beyond": 0.54}, "included_correction_for_periodic_images_eV": 0.26, "near_atoms_angstrom": {"O208": [-0.34, -0.39, -0.04], "Al159": [-0.81, 0.82, 1.26], "Al156": [-1.63, -0.1, -1.21], "Al148": [0.57, -1.85, -0.9], "O245": [-1.96, 1.42, -0.24], "O251": [2.15, -1.06, -0.6], "O205": [0.26, -0.01, 2.51], "O110": [-0.92, -1.7, -1.99], "O188": [-0.33, 2.57, 1.58], "O107": [-1.38, -2.17, 1.78], "Al169": [0.11, -1.86, 2.57], "O221": [0.89, 2.67, -1.5], "O95": [-2.36, 0.47, 2.11], "O44": [-1.64, 0.67, -2.82], "Al123": [0.49, 3.34, 0.16], "O81": [0.16, -3.38, -0.04], "O116": [2.1, 2.52, 0.99], "O74": [-3.25, -0.78, -1.57], "Hf15": [-0.09, 1.85, -3.21], "O103": [0.9, 0.04, -3.65], "O117": [1.39, -2.45, -2.52], "Al168": [3.47, -1.72, 0.49], "Al127": [-1.63, -3.58, 0.54], "O178": [-3.12, -2.52, 0.18], "O201": [-1.15, 4.04, -0.68], "Hf22": [3.21, -1.42, -2.42], "Hf27": [-0.1, -1.8, -3.96], "Hf39": [-2.84, -2.7, -2.11], "Al172": [1.51, -4.24, 0.8], "O197": [-1.88, -4.24, -1.26], "Hf13": [-3.82, 0.72, -2.98], "Hf2": [2.37, 3.73, -2.57], "O247": [3.88, 3.1, -1.38], "O226": [1.86, 2.54, -4.1], "O192": [-2.36, -4.11], "O50": [-0.35, 3.84, -3.73], "O93": [-0.26, -4.07, -3.81], "O215": [-0.7, -0.91, -5.68], "Hf17": [-0.83, 5.31, -2.29], "O53": [1.46, -2.65, -5.06], "O94": [-4.75, -3.21, -1.72], "O210": [1.22, 5.45, -2.32], "Hf40": [0.18, 3.63, -5.84], "O85": [-2.46, 5.46, -3.58], "O48": [3.46, 5.18, -3.37]}}, "change of HSE06's formation energy in a cell of twice the area, eV": 0.29, "higher_forms_without_the_electronic_search": {"r²SCAN": [{"eV_higher": 0.35, "net_spin_moment_mu_B": 0, "new_bonds_angstrom": {"Hf12–O117": 2.67, "Hf15–O66": 2.47, "Hf22–O251": 2.17, "O88–Al158": 1.91, "O115–Al126": 2.05, "O116–Al131": 2.01, "Al128–O195": 2.15, "Al131–O221": 2.23, "Al131–O251": 1.85, "Al133–O232": 1.92, "Al168–O251": 1.91}, "broken_bonds_angstrom": {"O88–Al131": 3.92, "O116–Al123": 2.44, "Al124–O232": 2.8}}, {"eV_higher": 0.42, "net_spin_moment_mu_B": 0, "new_bonds_angstrom": {"Hf12–O117": 2.39, "Hf22–O251": 2.13, "Hf33–O53": 2.6, "O115–Al126": 2.17, "Al148–O251": 1.81, "Al168–O251": 1.88}, "broken_bonds_angstrom": {"O81–Al148": 2.91}}, {"eV_higher": 0.52, "net_spin_moment_mu_B": 0, "new_bonds_angstrom": {"Hf22–O251": 2.19, "O115–Al126": 2.14, "Al131–O251": 1.89, "Al168–O251": 1.89}, "broken_bonds_angstrom": {"Hf2–O50": 2.84}}, {"eV_higher": 0.64, "net_spin_moment_mu_B": 0, "new_bonds_angstrom": {"Hf2–O82": 2.23, "Hf22–O251": 2.12, "O115–Al126": 2.15, "Al131–O251": 1.87, "Al168–O251": 1.94}, "broken_bonds_angstrom": {"Hf2–O50": 3.25, "Hf17–O81": 2.94, "Hf22–O82": 2.89}}]}}], "to_add_to_HSE06's_formation_energies_eV": {"with O from amorphous Al₂O₃ that is in equilibrium with the element Al": 5.0}, "agreement_of_the_functionals": {"formation_energies_of_one_sign": "3 of 5"}, "run_times": ["r²SCAN relaxation in our DFT code, 27 runs (250 to 251 atoms): 68 to 2,039 s each on 16 vCPUs (AMD EPYC, AMD EPYC 9755, Intel Xeon).", "search of the defect's forms with the learned potential PET-MAD, 2 runs (251 atoms): 383 to 739 s each on 16 vCPUs (AMD EPYC).", "r²SCAN single point with a search for lower states in our DFT code, 5 runs (250 to 251 atoms): 213 to 342 s each on 16 vCPUs (AMD EPYC, Intel Xeon).", "r²SCAN rough single points on the proposed forms in our DFT code, 8 runs (251 atoms): 117 to 257 s each on 16 vCPUs (AMD EPYC, Intel Xeon, Intel Xeon 6975P-C).", "r²SCAN relaxation in our DFT code (251 atoms): 23 s on one H100.", "relaxations with a learned potential, and not DFT, 8 runs (251 atoms): 9 to 21 s each on one shared H100.", "HSE06 relaxation in our DFT code, 4 runs (250 to 251 atoms): 497 to 1,725 s each on 16 vCPUs (AMD EPYC, Intel Xeon 6975P-C).", "HSE06 single point with a search for lower states in our DFT code (250 atoms): 50 s on one H200.", "HSE06 relaxation in our DFT code, 3 runs (251 atoms): 766 to 1,445 s each on 32 vCPUs (AMD EPYC, Intel Xeon).", "HSE06 single point with a search for lower states in our DFT code, 8 runs (251 atoms): 1,124 to 4,293 s each on 32 vCPUs (AMD EPYC, Intel Xeon).", "HISS single point with a search for lower states in our DFT code, 5 runs (251 atoms): 1,010 to 1,780 s each on 32 vCPUs (AMD EPYC, Intel Xeon).", "HISS single point with a search for lower states in our DFT code (250 atoms): 88 s on one H200.", "TASK single point with a search for lower states in our DFT code, 6 runs (250 to 251 atoms): 205 to 677 s each on 16 vCPUs (AMD EPYC, Intel Xeon).", "HSE06 relaxation in our DFT code (500 atoms): 27 s on one H200.", "HSE06 relaxation in our DFT code, 5 runs (501 atoms): 57 to 193 s each on one H100."]}